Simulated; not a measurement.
{"formula": "KAu(SO4)2", "space_group": "C2/c", "property": "Mössbauer parameters", "of": {"nucleus": "197Au"}, "method": {"name": "r²SCAN", "program": "dft", "known_error": "Those of linear gold(I) were 11 to 38% too small, and those of square-planar gold(III) up to 1.9 mm/s off, most of all where the measured one is near zero."}, "notes": ["Spin–orbit coupling is left out, which can move the gradients at and beside Au. In our tests it moved some heavy elements' by next to nothing, and Bi's in Bi₂Se₃ by over half.", "The remaining notes are on the crystal's structure and ground state.", "In our tests on compounds of Rh, Ir, Pd, Pt or Au with oxygen or a halogen, the gap in r²SCAN was typically 30 to 50% narrower than HSE06's, which may itself be too wide."], "structure": {"cell": {"a": 11.157, "b": 7.267, "c": 9.462, "beta": 118.41}, "sites": [["K", "4e", 0, 0.4759, 0.25], ["Au", "4a", 0, 0, 0], ["S", "8f", 0.199, 0.0174, 0.861], ["O", "8f", 0.1142, 0.112, 0.2171], ["O", "8f", 0.1479, 0.2017, 0.8207], ["O", "8f", 0.1581, 0.4881, 0.5844], ["O", "8f", 0.1731, 0.064, 0.495]], "relaxed_in": "r²SCAN", "starting_structure": "a measured one from the Crystallography Open Database"}, "values": {"sites": {"Au": {"isomer_shift_mm_per_s": null, "quadrupole_splitting_mm_per_s": 0.57, "Vzz_1e21_V_per_m2": 5.27, "asymmetry": 0.33, "Vzz_axis": "at 54° to its shortest bond (to O)"}}}, "ground_state": {"method": "r²SCAN", "program": "dft", "energy_above_hull_meV_per_atom": 0, "magnetic_order": "none"}, "notes_on_the_results": {"notes": ["The parameters are for atoms at rest. Velocities are for the γ ray of 77.3 keV. The splitting has the sign of eQVzz, for the ground level's tabulated quadrupole moment Q of +547 mb (Stone, IAEA, INDC(NDS)-0833, 2021).", "At Au the isomer shift comes out as −0.32 mm/s.", "By Löwdin's projections in the DFT code, Au's d orbitals hold 8.99 electrons, and dxy + dx²−y² − (dxz + dyz)/2 − dz² is −0.32, with z along the axis of Vzz. These counts move charge from anions to cations, so they compare only between sites with like neighbours, and to about 0.03 electron. A positive imbalance makes Vzz more positive, but uneven p orbitals, which aren't counted, often outweigh it.", "The isomer shift is against a source in Pt, from the density at the nucleus by a straight line that is fitted to the measured shifts of 12 sites. It misses those by nearly a fifth of their range, so the shift isn't given as a value."]}, "run_times": {"this_property": ["r²SCAN single point with electric field gradients (24 atoms, 128 k-points): 32 s on 4 vCPUs (Intel Xeon).", "r²SCAN single point (24 atoms, 128 k-points): 13 s on 16 vCPUs (AMD EPYC).", "Together these used 5.6 vCPU-minutes."]}}